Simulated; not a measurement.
{"formula": "BaCu2SnS4", "space_group": "P3_121", "property": "core-level shift in X-ray photoemission", "of": {"line": "Ba 3d", "reference": "barium, in space group 229"}, "method": {"name": "r²SCAN without spin–orbit coupling, with a core electron taken out of one atom in a supercell of 72 atoms, and the valence electrons relaxed (ΔSCF). Our own script subtracts the reference crystal's result", "program": "VASP 6.6.1, with our DFT code and pydefect 0.10.1 for a charged supercell's images", "known_error": "In our tests on 31 lines of mostly covalent crystals with a gap and no oxygen or halogen, it missed the measured shifts by 0.3 eV on average, usually too high, and by about 0.9 in diamond, AlN and ZnS, while in ionic oxides most shifts were about 1 eV too high."}, "notes": ["The hole leaves the supercell charged. The screening part includes a correction of +0.20 eV for its periodic images, with the electrons' permittivity of 7.6 to 8.0 that our DFT code gives in r²SCAN.", "Counted from the valence band's top, as the known error's measurements of such crystals are too, a shift tells as much of that top as of the atom's charge. Counted from the Fermi level, as most spectra are, the line would lie higher by up to that top's real distance from the conduction band. The top is r²SCAN's, whose error differs between kinds of state, so a small shift between two crystals with unlike tops may be the functional's.", "A positive shift is a higher binding energy than the reference's. The initial-state part is from the level's depth in the ground state, and the screening part is positive where the hole is screened less well than in the reference. Satellites, vibrations and surfaces are left out.", "The level's depth is from the crystal's own cell, and the screening part from two runs of the supercell with the same settings, with the hole and without. There the hole's atom is a species of its own, and the others may have softer PAW files.", "The reference was calculated at its measured structure.", "The remaining notes are on the crystal's structure and ground state.", "r²SCAN puts Cu's and Ag's filled d levels too high, so such a compound's gap is typically 0.6 to 1.1 eV too narrow, and can close."], "structure": {"cell": {"a": 6.389, "c": 15.718}, "sites": [["Ba", "3a", 0.4261, 0, "1/3"], ["Cu", "6c", 0.0635, 0.4321, 0.4214], ["Sn", "3b", 0.2945, 0, "5/6"], ["S", "6c", 0.0601, 0.5582, 0.0469], ["S", "6c", 0.1124, 0.7653, 0.502]], "relaxed_in": "r²SCAN", "starting_structure": "a calculated one from the Materials Project"}, "values": {"binding_energy_from_the_valence_band_top_eV": 780.04, "binding_energy_shift_eV": -0.46, "initial_state_part_eV": -1.8, "screening_part_eV": 1.34, "counted_from": "the valence band's top", "reference_counted_from": "the Fermi level"}, "ground_state": {"method": "r²SCAN", "program": "our DFT code", "energy_above_hull_meV_per_atom": 0, "magnetic_order": "none"}, "run_times": {"this_property": ["Our DFT code, r²SCAN DFPT permittivity and Born charges with their ground state (24 atoms, 72 k-points, further k-points of its own for the field's response): 3.0 min on 16 vCPUs (AMD EPYC).", "pydefect, image-charge correction: 2 s on 4 vCPUs (AMD EPYC).", "Its runs, timed or not, include those on its reference."]}}